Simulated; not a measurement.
{"film": "Ni", "face": "Ni(111)", "precursor": "Ni(iPr-dad)2", "co_reactants": ["chd"], "abbreviations": {"iPr-dad": "1,4-diisopropyl-1,4-diazabutadiene, C8H16N2", "chd": "1,3-cyclohexadiene, C6H8", "C6H6": "benzene, C6H6"}, "about": "A calculated cycle of thermal atomic layer deposition (ALD), in growth on one face of the film itself, so it says nothing of nucleation on another material. Its values are calculated, and use a measurement only where they say so. The precursor and the process may never have been tried, and volatility wasn't calculated. * marks an adsorbed species, (g) a gas and (s) a solid. Formulas show which atoms are joined, and no multiple bonds.", "caveat": "In rev-vdW-DF2's tests of this slab with Cl, CO and an adatom, a finer k-mesh than the energies' moved an energy of adsorption by up to 0.01 eV (0.8%), a wider cell (where the site was the same) by 0.007 eV (0.4%), and more held layers by 0.01 eV (0.6%), where the percentages are of those energies' mean size. r²SCAN+rVV10 makes the clean slab a stronger magnet than rev-vdW-DF2 does (0.81 μB an atom against 0.65), and can stand apart on it: counted from CH₄ and H₂, it puts a C atom 0.48 eV higher, against at most 0.13 on the pure metals without spin.", "series": ["Thermal ALD on Ni(111) with chd, in which the metal's precursor changes", "Thermal ALD on Ni(111) from Ni(iPr-dad)2, in which the co-reactant changes", "Thermal ALD from Ni(iPr-dad)2 and chd, in which the film or its face changes"], "conditions": "Ni(iPr-dad)2 at 10 Pa for 2 s, then chd at 100 Pa for 10 s, each followed by 5 s in vacuum.", "method": {"slab": "The slab was cut from the crystal at rev-vdW-DF2's lattice (a = 3.497 Å), and is 6.1 Å thick, with its lowest 50% of atoms held. It's a magnet in rev-vdW-DF2, with up to 0.7 μB on an atom, and the learned potentials that proposed its structures take no spin.", "dft": "Plane-wave PAW DFT in our DFT code. Each adsorbed fragment and each step was calculated alone on a slab about 11 to 14 Å wide. Learned potentials proposed poses and paths, and rev-vdW-DF2 gave the structures and the adsorbates' harmonic vibrations. r²SCAN+rVV10, optB88-vdW and RPBE are single points on those. optB88-vdW is close kin to rev-vdW-DF2, so their agreement shows little. RPBE has no dispersion, and can leave a molecule unbound on those structures, which acts as a false barrier to its landing, so its kinetics means little for bulky precursors.", "network": "The steps were listed by rule: the loss of each ligand, the scissions of small fragments, chosen transfers of H and of ligands, and the ways to volatile products. A step outside that list may be faster. A metal complex or silane that any of our cycles doses is taken only in the pose in which it lands, even where a step makes it on the face. Some have a form that is lower by 0.2 to about 2 eV, so such a step can be far too slow. A larger ligand breaks down only by the one or two routes that a rough search with the learned potential PET-MAD found easiest, and takes H in one order. That choice matters: for one Ru precursor, adding other cycles' carbon fragments cut the growth 7 to 600 times, and the precursor's own deposition thousands of times.", "rates": "Harmonic transition-state theory, on the adsorbates' own modes less a saddle's lowest, with those under 50 cm⁻¹ raised to that, and ideal gases with their full entropy. There's no tunnelling, and equivalent paths count once. Diffusion and a molecule's landing in its adsorbed state are assumed to have no barrier. An atom joins or leaves a solid, with no barrier, as a bare adatom. On a flat face a lone one usually lies well above the solid, so the last ligand may leave more easily at a real step or island. A metal atom can also do so with one of the face's O, as at a kink, and in a further run with one halogen. Either can give etching, which may or may not be real. Where DFT's layers of a compound film's own elements, or of Al or Zn, gather into islands, atoms also pass straight between those and the solids, which can speed etching as well as growth, though a step's values are a lone adatom's. Other atoms first have to leave theirs.", "simulation": "Our own mean-field rate equations, with 15 sites a nm² and nothing fitted to measurements, ran from the clean face for up to 100 cycles. Residues can go on building up for thousands, so even a growth that isn't marked as still changing may later fall, or stop. By-products never return, one with a metal, Si or B but no C or H leaves no faster than its vapour pressure in that functional allows (where it isn't also a reactant, and the calculated solids and 100 Pa of O2 can make it up; RPBE's is often many powers of ten above the others', and can give false etching), and the face keeps its structure. In a cycle, residues stay on top and block the face, and a solid that their chemical potentials favour is only noted. The precursor was also run by itself, on the steps that all its cycles on this face share, and once more with its metal's carbides, nitrides, oxides and phosphides free to grow and one atomic layer of the film within reach. Any carbon of its own can also become graphite, with no barrier, in a third such run, and in no other. In those three its own O, and its N except on a nitride, are crowded as its other fragments are. No other solid has a surface of its own, so the model can miss the growth of an oxide that ends a real window. The cycles ended sooner only where they repeated exactly, or were very slow to integrate. Any others are marked as still changing if their deposit varied by over 5% plus 0.005 atoms a nm² in the last 30, unless they swing. A swing's mean can depend on the time steps. Bare foreign adatoms that are under 1e-20 a site name no solid, unless the face also holds islands of them, or bare carbon chains.", "crowding": "A fragment's binding weakens as in DFT's layers of it, or of one with the same two or more atoms other than H, and steeply beyond the densest, which a small cell can make too sharp for a large ligand. Any other, and NH3, is raised by the layer's spreading pressure times its van der Waals footprint, and if it's volatile by at most its binding. Any attraction in DFT's layers is left out, unless single atoms gather into islands. A gas with a calculated vapour pressure counts as volatile above 1e-4 Pa, a sharp switch that can itself start or stop the growth. Only this cycle's own layers lend their curves, so another cycle on this face may crowd the same fragment differently. A molecule that may lie on top of the layer takes almost no room, so one that evaporates slowly can pile up past a layer. A metal complex's saddle is raised as its reactants are, and any other by the mean of its two sides. There are no hydrogen bonds between unlike species, so NH3 and H2O are hindered too much. In 5678 of our rev-vdW-DF2 calculations of a fragment or a saddle in a layer of another, made after this rule was chosen, the mean rise was 0.52 eV, and 0.80 eV by this rule, whose mean error was 0.50 eV (77% of the rises' mean size). 40% of those layers were of O, CO, Cl or F, and 75% on pure metals. A full layer can jam, since a step's products need their whole size in it, which can give a false lack of growth. Growth can be very sensitive to those sizes: making one residue 7% smaller cut one cycle's a hundredfold, and giving fragments that differ only in H their own sizes, in place of one, moved some onsets by over 200 K, in several functionals alike. The model also assumes that H crowds only H, that bare metal atoms crowd only each other, that a co-reactant's own O, N, halogen, Si, B, Al or Zn species crowd only each other (but for O beside a halide or oxide precursor), and that all the rest crowd each other. In DFT's layers those groups do crowd each other. The assumption stands in for a real layer's defects and for reactions on top of it, so the groups' amounts can add up to more than a real face holds. One further run has a single group. Where a layer was calculated in two cells, and its lone fragment binds more strongly in the wider one than in the narrower, that gain is left out, as is any smaller repulsion."}, "checks_against_measurements": ["This model missed our pass mark against published processes (70% of each outcome right, and temperatures within 50 K, better than guessing their median and 75% in order). So did an earlier version, whose cases guided its changes. It ran at its own doses, on flat faces, and is fitted to no case, but wasn't built blind to any. Growth counted, self-limited or not, at any temperature that the paper tried, unless one foreign solid stayed favoured. The figures are rev-vdW-DF2's. Its new cases are too few for a pass. Of 6 processes that grew the metal, it grew it in 3, but all of those are just old cases with one more dose. In 6 that grew an oxide or a nitride, it grew no metal, but nothing else either. For 7 precursors, its temperatures of decomposition were a mean 219 K from the published ones (42% of the absolute temperature; +162 K with its sign), or 120 K (23%; +40 K) if their carbon can become graphite, against 85 K for guessing their median. Many of the published ones are only upper bounds, and one is disputed. On the old cases, which are no test of the changes, it grew the metal in 19 of the 24 that did (RPBE in 4, and rev-vdW-DF2 in 2 if every adsorbate crowds every other), and wrongly in 3 of the 11 that didn't. It was off by 78 K (16%; +58 K) in 18 lowest reported temperatures of growth, against 47 K for guessing, and by 267 K (50%; +255 K) in 8 of decomposition, or 126 K (24%; +37 K) with graphite, against 86 K. Temperatures outside 50 to 650 °C count as those ends, and without graphite 9 of the 15 precursors didn't decompose below 650 °C. Most of the processes that grew the metal burn the ligands of Ru, Rh or Ir, and none confirms the model's growth from a chloride, or of a silicide or an aluminide.", "The model also missed our pass mark on published processes for Co, Cu, Ni, Pt, W and four nitrides, with no silicide or aluminide among them. They were listed beforehand, but the model was then changed after runs on closely related cycles, and a few weren't calculated. In rev-vdW-DF2 it grew the metal in 13 of 15 that did (7 if every adsorbate crowds every other, and 4 in RPBE), though two of those were only a Cu precursor's own decomposition. The count stayed at 13 until more of nitrogen's steps were added, which made it 14, but that came after these results had been seen, so the gain is no test. It grew the metal in just 2 of 12 more that had been set aside as poorer tests. It grew a conducting nitride in 2 of 10 that did, and only from 450 °C. Of 28 that gave an oxide, another nitride or nothing, it wrongly grew the conductor in 11 (4 with that crowding), and nothing in 14. With O₂ or O₃ as the only co-reactant, all 12 processes of Co, Cu, Ni and W really gave oxides, but it gave the metal in 7. It was off by a mean 122 K (23% of the absolute temperature; +89 K with its sign) in 11 lowest reported temperatures of growth, most of all on the nitrides, against 79 K for guessing their median. In 11 temperatures of decomposition, many only bounds and none on Cu or Ni, it was off by 264 K (51%; +264 K), or 135 K (26%; +84 K) with graphite, against 66 K. Those figures count as 650 °C the 2 that didn't grow below that, and the 7 that didn't decompose (1 with graphite).", "Against the tabulated enthalpies of 26 whole reactions of 12 precursors (halides, carbonyls and RuO₄), for each molecule of precursor, the mean absolute error was 1.57 eV (47% of the mean size) in rev-vdW-DF2, 1.59 (47%) in r²SCAN+rVV10, 1.94 (57%) in optB88-vdW and 1.76 (52%) in RPBE. Every one was too far uphill in every method, so the methods' spread doesn't show this error. VASP repeated three of them in all but RPBE, and was a further 0.05 to 0.36 eV uphill (2% to 13% of the error). In rev-vdW-DF2, 93 differences between them of over 0.3 eV (5.1 on average) were 15% off, and 95% had the right sign. So rev-vdW-DF2 missed our pass mark (0.5 eV and 15%). For 3 that burn two precursors' ligands, the mean absolute error was 5.53 eV (8.9% of the mean size) in rev-vdW-DF2, 4.46 (7.1%) in r²SCAN+rVV10, 5.67 (9.1%) in optB88-vdW and 4.88 (7.8%) in RPBE. So rev-vdW-DF2 missed our pass mark (the same).", "Against 15 barriers of small molecules on Ru, Rh, Ir and NiAl, derived from measurements (three are those of functionals that match molecular beams, one of them RPBE), the mean absolute error was 0.41 eV (46% of the mean size) in rev-vdW-DF2, 0.50 (55%) in r²SCAN+rVV10, 0.35 (39%) in optB88-vdW and 0.16 (18%) in RPBE. On average rev-vdW-DF2 put the 7 from the gas 0.56 eV (77%) too low, the 5 splittings on the surface 0.29 eV (31%) too low and the 3 recombinations 0.28 eV (22%) too high. In rev-vdW-DF2, 29 differences between them of over 0.2 eV (0.87 on average) were 58% off, and 86% had the right sign. So rev-vdW-DF2 missed our pass mark (0.2 eV and 25%, with differences under 50% off and 85% right in sign). RPBE met it. Trends between faces are barely tested. No measured case had a halogen, a precursor or a large ligand, or was on Mo or a silicide.", "Against 9 binding energies of H, O and small molecules on Ru, Rh and Ir, derived from measurements, the mean absolute error was 0.33 eV (29% of the mean size) in rev-vdW-DF2, 0.49 (43%) in r²SCAN+rVV10, 0.33 (29%) in optB88-vdW and 0.29 (25%) in RPBE. In rev-vdW-DF2, all of them were too strong. RPBE's error is mostly that of NH₃ and two alkanes, which it binds too weakly or not at all. In rev-vdW-DF2, 7 differences between them of over 0.2 eV (0.61 on average) were 25% off, and 100% had the right sign. So rev-vdW-DF2 missed our pass mark (0.2 eV and 25%, with differences under 50% off and 85% right in sign). Trends between faces are barely tested. No measured case had a halogen, a precursor or a large ligand, or was on Mo or a compound."], "this_network": {"fragments": 102, "steps": {"with a saddle": 132}, "layers": 12}, "how_steps_are_given": "Each functional's list is the reaction energy and the barrier (electronic, in eV), and log10 of the rate constant per second at 200, 300 and 400 °C. All are for the bare face, and count from reactants that lie apart, so crowding changes them. A rate is the constant times each reactant's coverage, and a landing's is for one site at its dose's pressure. The bonds and the prefactor are rev-vdW-DF2's, and the prefactor goes with the electronic barrier at 300 °C. The lists of fastest steps rank only scissions, chosen transfers and desorption, and not additions or most other reverse steps, which may be faster.", "cycle": {"simulation": "rev-vdW-DF2's at 300 °C", "outcome": "self-limited growth, with solid C favoured", "its last cycle's balance for each Ni atom, to two figures, without traces but with side reactions, which an endless supply of gas can make huge": "Ni(iPr-dad)2(g) + 6.7e+07 chd(g) → Ni(s) + 1.7 cyclo[CH2CH2CH2CH2CHCH](g) + 6.7e+07 C6H6(g) + 0.16 CH3CHCH2(g) + 7.8 C2H4(g) + 4 HCN(g) + 6.7e+07 H2(g) + 2.5 CH4(g)", "route": "One closed route along that cycle's net flows, for one unit of Ni. Others run beside it, so its net reaction needn't be the balance.", "net": {"reaction": "Ni(iPr-dad)2(g) + 42/5 chd(g) → Ni(s) + 42/5 C6H6(g) + 6 C2H4(g) + 4 HCN(g) + 52/5 H2(g)", "electronic energy, and free energy at 200, 300 and 400 °C with each gas at 1 bar, in eV": {"rev-vdW-DF2": [9.63, -6.27, -8.97, -11.7], "r²SCAN+rVV10": [11.08, -4.83, -7.53, -10.25], "optB88-vdW": [8.98, -6.92, -9.62, -12.35], "RPBE": [5.65, -10.25, -12.95, -15.68]}, "agreement": "The functionals agree on the sign at 300 °C, where they differ by up to 5.42 eV, or 55% of its mean size.", "by_other_methods": {"about": "Enthalpy at 298 K, partly from measurement. The gases and the solid's free atoms are in each method, in Gaussians, with rev-vdW-DF2's vibrations. The atoms condense by their elements' measured enthalpies of sublimation (CRC Handbook, 2000), and a compound forms from its elements in rev-vdW-DF2. It has no spin–orbit coupling, whose lowering of a heavy atom would put deposition further downhill. No rate or simulation uses it. Against the tabulated enthalpies of 12 reductions of gaseous halides and oxides by H₂, the mean absolute error was 0.46 eV (20% of the mean size) in ωB97M-V, 0.55 (23%) in ωB97M(2) and 0.35 (15%) in CCSD(T). So ωB97M-V missed our pass mark (0.5 eV and 15%). On the 26 reactions by which the slabs' methods were checked, the mean absolute error was 0.72 eV (21% of the mean size) in ωB97M-V, 0.85 (25%) in ωB97M(2) and 0.32 (9.4%) in CCSD(T). On the 3 that burn ligands, the mean absolute error was 1.68 eV (2.7% of the mean size) in ωB97M-V, 1.68 (2.7%) in ωB97M(2) and 0.32 (2.1%) in CCSD(T) (on the 1 that gave a value). No scored case had Rh or Ir. The double hybrid ωB97M(2) can break down on Ni and Co complexes: it gives 4.0 eV for Ni(CO)4 → Ni + 4 CO, over twice CCSD(T)'s 1.9. No scored case had Co.", "enthalpy_at_25_°C_eV": {"ωB97M-V": 6.83, "ωB97M(2)": 7.0}}}, "doses": [{"dose": "Ni(iPr-dad)2", "sum": "Ni(iPr-dad)2(g) → Ni(s) + 12/5 CHCCHCHC* + 4 HCN(g) + 52/5 H2(g)", "steps": [{"step": "Ni(iPr-dad)2(g) → Ni(iPr-dad)2*", "rev-vdW-DF2": [-2.99, 0.0, 3.6, 3.6, 3.6], "r²SCAN+rVV10": [-3.67, 0.0, 3.6, 3.6, 3.6], "optB88-vdW": [-3.04, 0.0, 3.6, 3.6, 3.6], "RPBE": [1.14, 1.14, -17.4, -15.3, -13.7]}, {"step": "Ni(iPr-dad)2* → Ni(CH3CH(CH3)NCHCHNC(CH3)CH3)(iPr-dad)* + H*", "rev-vdW-DF2": [-0.85, 0.75, 7.4, 8.5, 9.3], "r²SCAN+rVV10": [-0.99, 0.53, 9.7, 10.5, 11.0], "optB88-vdW": [-0.72, 0.81, 6.8, 8.0, 8.9], "RPBE": [-0.58, 0.92, 5.6, 7.1, 8.1], "bonds_at_the_saddle": "C–H 1.44 Å", "log10_prefactor": 15.1}, {"step": "Ni(CH3CH(CH3)NCHCHNC(CH3)CH3)(iPr-dad)* → Ni(iPr-dad)* + CH3CH(CH3)NCHCHNC(CH3)CH3*", "rev-vdW-DF2": [-0.05, 1.17, 0.6, 2.8, 4.3], "r²SCAN+rVV10": [0.11, 1.28, -0.6, 1.8, 3.5], "optB88-vdW": [-0.07, 1.09, 1.4, 3.4, 4.9], "RPBE": [-0.7, 1.0, 2.4, 4.3, 5.6], "bonds_at_the_saddle": "Ni–N 2.72 Å", "log10_prefactor": 13.0}, {"step": "Ni(iPr-dad)* → Ni(CH3CH(CH3)NCHCHNC(CH3)CH3)* + H*", "rev-vdW-DF2": [-0.03, 0.56, 8.7, 9.5, 10.0], "r²SCAN+rVV10": [-0.18, 0.53, 9.0, 9.7, 10.3], "optB88-vdW": [0.06, 0.64, 7.8, 8.8, 9.4], "RPBE": [0.08, 0.83, 5.9, 7.1, 8.0], "bonds_at_the_saddle": "C–H 1.60 Å", "log10_prefactor": 14.4}, {"step": "Ni(CH3CH(CH3)NCHCHNC(CH3)CH3)* → Ni* + CH3CH(CH3)NCHCHNC(CH3)CH3*", "note": "Its top is the highest of several saddles.", "rev-vdW-DF2": [0.25, 0.75, 3.7, 5.1, 6.0], "r²SCAN+rVV10": [0.34, 0.92, 1.9, 3.6, 4.7], "optB88-vdW": [0.26, 0.77, 3.5, 4.9, 5.8], "RPBE": [0.25, 1.11, -0.1, 1.9, 3.3], "bonds_at_the_saddle": "Ni–N 2.78 Å", "log10_prefactor": 11.6}, {"step": "CH3CH(CH3)NCHCHNC(CH3)CH3* → CH3CH(CH3)NCHCNC(CH3)CH3* + H*", "times": "2", "rev-vdW-DF2": [-0.22, 0.41, 10.3, 10.8, 11.2], "r²SCAN+rVV10": [-0.22, 0.44, 9.9, 10.6, 11.0], "optB88-vdW": [-0.17, 0.49, 9.4, 10.1, 10.6], "RPBE": [-0.21, 0.43, 10.0, 10.6, 11.0], "bonds_at_the_saddle": "C–H 1.64 Å", "log10_prefactor": 14.4}, {"step": "CH3CH(CH3)NCHCNC(CH3)CH3* → CH3CH(CH3)NCHCNC(CH2)CH3* + H*", "times": "2", "rev-vdW-DF2": [0.05, 0.81, 5.0, 6.2, 7.1], "r²SCAN+rVV10": [0.0, 0.81, 5.0, 6.2, 7.0], "optB88-vdW": [0.2, 0.92, 3.8, 5.2, 6.2], "RPBE": [0.59, 1.24, 0.4, 2.4, 3.9], "bonds_at_the_saddle": "C–H 1.42 Å", "log10_prefactor": 13.3}, {"step": "CH3CH(CH3)NCHCNC(CH2)CH3* → CH3CH(CH3)NCHCNC(CH2)CH2* + H*", "times": "2", "rev-vdW-DF2": [-0.13, 0.54, 8.2, 9.0, 9.5], "r²SCAN+rVV10": [-0.1, 0.6, 7.6, 8.5, 9.1], "optB88-vdW": [-0.12, 0.58, 7.8, 8.6, 9.3], "RPBE": [0.02, 0.66, 6.9, 7.9, 8.7], "bonds_at_the_saddle": "C–H 1.44 Å", "log10_prefactor": 13.7}, {"step": "CH3CH(CH3)NCHCNC(CH2)CH2* → CH3CH(CH2)NCHCNC(CH2)CH2* + H*", "times": "2", "rev-vdW-DF2": [0.15, 0.79, 5.8, 6.9, 7.8], "r²SCAN+rVV10": [0.02, 0.78, 5.9, 7.1, 7.9], "optB88-vdW": [0.26, 0.89, 4.7, 6.1, 7.1], "RPBE": [0.53, 1.08, 2.7, 4.4, 5.6], "bonds_at_the_saddle": "C–H 1.59 Å", "log10_prefactor": 13.9}, {"step": "CH3CH(CH2)NCHCNC(CH2)CH2* → CH3CH(CH)NCHCNC(CH2)CH2* + H*", "times": "2", "rev-vdW-DF2": [-0.18, 0.42, 9.9, 10.5, 11.0], "r²SCAN+rVV10": [-0.12, 0.44, 9.8, 10.4, 10.9], "optB88-vdW": [-0.11, 0.5, 9.1, 9.8, 10.4], "RPBE": [-0.08, 0.5, 9.1, 9.8, 10.4], "bonds_at_the_saddle": "C–H 1.68 Å", "log10_prefactor": 14.3}, {"step": "CH3CH(CH)NCHCNC(CH2)CH2* → CH3CH(C)NCHCNC(CH2)CH2* + H*", "times": "2", "rev-vdW-DF2": [-0.14, 0.58, 8.1, 9.0, 9.6], "r²SCAN+rVV10": [0.04, 0.78, 6.0, 7.2, 8.1], "optB88-vdW": [-0.13, 0.63, 7.6, 8.6, 9.2], "RPBE": [-0.16, 0.59, 8.1, 9.0, 9.6], "bonds_at_the_saddle": "C–H 1.49 Å", "log10_prefactor": 14.1}, {"step": "CH3CH(C)NCHCNC(CH2)CH2* → CH3CH(C)NCHCNC(CH)CH2* + H*", "times": "2", "rev-vdW-DF2": [0.43, 1.08, 3.6, 5.4, 6.6], "r²SCAN+rVV10": [0.51, 1.2, 2.4, 4.3, 5.7], "optB88-vdW": [0.57, 1.23, 2.0, 4.0, 5.5], "RPBE": [0.61, 1.3, 1.3, 3.5, 5.0], "bonds_at_the_saddle": "C–H 1.83 Å", "log10_prefactor": 14.9}, {"step": "CH3CH(C)NCHCNC(CH)CH2* → CH3CH(C)NCHCNCCH2* + CH*", "times": "2", "rev-vdW-DF2": [0.21, 0.43, 8.5, 9.3, 9.8], "r²SCAN+rVV10": [0.34, 0.48, 8.0, 8.9, 9.5], "optB88-vdW": [0.14, 0.44, 8.4, 9.2, 9.8], "RPBE": [0.12, 0.43, 8.5, 9.3, 9.8], "bonds_at_the_saddle": "C–C 1.93 Å", "log10_prefactor": 13.1}, {"step": "CH3CH(C)NCHCNCCH2* → CH3CH(C)NCHCNCCH* + H*", "times": "2", "rev-vdW-DF2": [-0.12, 0.64, 7.6, 8.6, 9.3], "r²SCAN+rVV10": [-0.1, 0.65, 7.5, 8.6, 9.3], "optB88-vdW": [-0.12, 0.66, 7.3, 8.4, 9.2], "RPBE": [-0.18, 0.57, 8.3, 9.2, 9.9], "bonds_at_the_saddle": "C–H 1.65 Å", "log10_prefactor": 14.3}, {"step": "CH3CH(C)NCHCNCCH* → CH3CH(C)NCHCNC* + CH*", "times": "2", "rev-vdW-DF2": [-0.23, 0.86, 3.8, 5.3, 6.4], "r²SCAN+rVV10": [-0.18, 0.9, 3.4, 5.0, 6.1], "optB88-vdW": [-0.17, 0.87, 3.7, 5.2, 6.3], "RPBE": [-0.11, 0.86, 3.8, 5.3, 6.4], "bonds_at_the_saddle": "C–C 2.08 Å", "log10_prefactor": 12.9}, {"step": "CH3CH(C)NCHCNC* → CH3CH(C)NCHC* + CN*", "times": "2", "rev-vdW-DF2": [-0.28, 0.64, 6.8, 8.0, 8.8], "r²SCAN+rVV10": [-0.4, 0.6, 7.3, 8.4, 9.1], "optB88-vdW": [-0.3, 0.61, 7.1, 8.2, 9.0], "RPBE": [-0.54, 0.57, 7.6, 8.6, 9.3], "bonds_at_the_saddle": "N–C 1.89 Å", "log10_prefactor": 13.6}, {"step": "CH3CH(C)NCHC* → CH3C(C)NCHC* + H*", "times": "2", "rev-vdW-DF2": [-0.48, 0.55, 8.9, 9.7, 10.3], "r²SCAN+rVV10": [-0.54, 0.48, 9.6, 10.2, 10.7], "optB88-vdW": [-0.44, 0.62, 8.2, 9.1, 9.7], "RPBE": [-0.44, 0.72, 7.1, 8.2, 8.9], "bonds_at_the_saddle": "C–H 1.52 Å", "log10_prefactor": 14.5}, {"step": "CH3C(C)NCHC* → CH2C(C)NCHC* + H*", "times": "2", "rev-vdW-DF2": [0.56, 1.25, 0.3, 2.3, 3.8], "r²SCAN+rVV10": [0.56, 1.39, -1.2, 1.1, 2.7], "optB88-vdW": [0.71, 1.37, -1.0, 1.3, 2.9], "RPBE": [1.1, 1.68, -4.4, -1.5, 0.5], "bonds_at_the_saddle": "C–H 1.56 Å", "log10_prefactor": 13.3}, {"step": "CH2C(C)NCHC* → CHC(C)NCHC* + H*", "times": "2", "rev-vdW-DF2": [0.08, 0.65, 7.5, 8.5, 9.3], "r²SCAN+rVV10": [0.18, 0.73, 6.7, 7.9, 8.7], "optB88-vdW": [0.12, 0.7, 7.0, 8.1, 8.9], "RPBE": [0.17, 0.75, 6.5, 7.7, 8.6], "bonds_at_the_saddle": "C–H 1.78 Å", "log10_prefactor": 14.3}, {"step": "CHC(C)NCHC* → CCHNCC* + CH*", "times": "2", "rev-vdW-DF2": [-0.17, 0.68, 6.4, 7.6, 8.5], "r²SCAN+rVV10": [-0.18, 0.71, 6.0, 7.3, 8.2], "optB88-vdW": [-0.21, 0.69, 6.3, 7.5, 8.4], "RPBE": [-0.27, 0.69, 6.3, 7.5, 8.4], "bonds_at_the_saddle": "C–C 1.94 Å", "log10_prefactor": 13.6}, {"step": "CCHNCC* → CCHNC* + C*", "times": "2", "rev-vdW-DF2": [0.31, 1.31, -0.9, 1.5, 3.2], "r²SCAN+rVV10": [0.44, 1.37, -1.5, 1.0, 2.7], "optB88-vdW": [0.34, 1.37, -1.6, 0.9, 2.7], "RPBE": [0.43, 1.43, -2.2, 0.4, 2.3], "bonds_at_the_saddle": "C–C 1.98 Å", "log10_prefactor": 13.0}, {"step": "CCHNC* → CHC* + CN*", "times": "2", "rev-vdW-DF2": [-0.03, 1.13, 2.2, 4.2, 5.7], "r²SCAN+rVV10": [-0.44, 0.94, 4.2, 5.9, 7.1], "optB88-vdW": [0.02, 1.1, 2.6, 4.5, 5.9], "RPBE": [0.2, 1.25, 0.9, 3.2, 4.8], "bonds_at_the_saddle": "C–N 2.03 Å", "log10_prefactor": 14.2}, {"step": "2 CH* → C2H2*", "times": "4/5", "rev-vdW-DF2": [-0.32, 0.75, 5.0, 6.5, 7.4], "r²SCAN+rVV10": [-0.52, 0.66, 6.0, 7.3, 8.1], "optB88-vdW": [-0.28, 0.78, 4.6, 6.1, 7.2], "RPBE": [-0.31, 0.78, 4.7, 6.2, 7.2], "bonds_at_the_saddle": "C–C 1.90 Å", "log10_prefactor": 13.0}, {"step": "C2H2* → CHC* + H*", "times": "4/5", "rev-vdW-DF2": [0.31, 1.13, 2.9, 4.8, 6.1], "r²SCAN+rVV10": [0.29, 1.13, 2.9, 4.8, 6.2], "optB88-vdW": [0.34, 1.17, 2.4, 4.4, 5.8], "RPBE": [0.39, 1.24, 1.7, 3.9, 5.3], "bonds_at_the_saddle": "C–H 1.77 Å", "log10_prefactor": 14.7}, {"step": "CN* + H* → HCN*", "times": "4", "rev-vdW-DF2": [-0.07, 1.0, 3.3, 5.2, 6.5], "r²SCAN+rVV10": [0.06, 1.1, 2.3, 4.3, 5.7], "optB88-vdW": [-0.07, 1.02, 3.1, 5.0, 6.3], "RPBE": [-0.09, 1.0, 3.3, 5.2, 6.5], "bonds_at_the_saddle": "C–H 1.66 Å", "log10_prefactor": 13.9}, {"step": "HCN* → HCN(g)", "times": "4", "rev-vdW-DF2": [1.7, 1.7, -0.9, 2.2, 4.3], "r²SCAN+rVV10": [1.92, 1.92, -3.2, 0.3, 2.7], "optB88-vdW": [1.55, 1.55, 0.7, 3.5, 5.4], "RPBE": [0.83, 0.83, 8.3, 9.8, 10.8], "log10_prefactor": 17.1}, {"step": "CH* + C* → CHC*", "times": "2", "rev-vdW-DF2": [-0.44, 0.86, 4.0, 5.6, 6.8], "r²SCAN+rVV10": [-0.66, 0.85, 4.2, 5.8, 6.9], "optB88-vdW": [-0.42, 0.89, 3.8, 5.4, 6.6], "RPBE": [-0.5, 0.84, 4.2, 5.8, 6.9], "bonds_at_the_saddle": "C–C 1.96 Å", "log10_prefactor": 13.2}, {"step": "2 CHC* → CCHCHC*", "times": "12/5", "rev-vdW-DF2": [-0.29, 1.1, 1.1, 3.2, 4.6], "r²SCAN+rVV10": [-0.21, 1.11, 1.0, 3.1, 4.5], "optB88-vdW": [-0.34, 1.11, 1.0, 3.1, 4.6], "RPBE": [-0.37, 1.12, 0.9, 3.0, 4.5], "bonds_at_the_saddle": "C–C 1.98 Å", "log10_prefactor": 12.8}, {"step": "CCHCHC* + CH* → CHCCHCHC*", "times": "12/5", "rev-vdW-DF2": [-0.39, 0.72, 5.4, 6.7, 7.7], "r²SCAN+rVV10": [-0.41, 0.66, 6.0, 7.3, 8.1], "optB88-vdW": [-0.43, 0.75, 5.0, 6.4, 7.4], "RPBE": [-0.55, 0.77, 4.8, 6.3, 7.3], "bonds_at_the_saddle": "C–C 1.93 Å", "log10_prefactor": 13.0}, {"step": "2 H* → H2*, with no saddle by assumption", "times": "52/5", "note": "Many starts of H2* fell apart as they relaxed on the learned potential PET-MAD, so the simulation lets it split and rejoin with no saddle, beside any path that has one. DFT didn't test that.", "reaction_energy_eV": {"rev-vdW-DF2": 0.82, "r²SCAN+rVV10": 0.85, "optB88-vdW": 0.79, "RPBE": 0.76}}, {"step": "H2* → H2(g)", "times": "52/5", "rev-vdW-DF2": [0.26, 0.26, 11.8, 12.2, 12.4], "r²SCAN+rVV10": [0.35, 0.35, 10.9, 11.4, 11.7], "optB88-vdW": [0.2, 0.2, 12.5, 12.7, 12.9], "RPBE": [0.0, 0.0, 13.0, 13.1, 13.1], "log10_prefactor": 14.4}, {"step": "Ni* → Ni(s)", "reaction_energy_eV": {"rev-vdW-DF2": -1.17, "r²SCAN+rVV10": -1.26, "optB88-vdW": -1.11, "RPBE": -1.05}}]}, {"dose": "chd", "sum": "42/5 chd(g) + 12/5 CHCCHCHC* → 42/5 C6H6(g) + 6 C2H4(g)", "steps": [{"step": "chd(g) → chd*", "times": "42/5", "rev-vdW-DF2": [-1.8, 0.0, 5.0, 4.9, 4.9], "r²SCAN+rVV10": [-1.96, 0.0, 5.0, 4.9, 4.9], "optB88-vdW": [-1.71, 0.0, 5.0, 4.9, 4.9], "RPBE": [-0.13, 0.0, 1.4, 1.3, 1.2]}, {"step": "chd* → cyclo[CH2CHCHCHCHCH]* + H*", "times": "42/5", "rev-vdW-DF2": [-0.55, 0.15, 12.5, 12.6, 12.6], "r²SCAN+rVV10": [-0.64, 0.11, 12.8, 12.9, 12.9], "optB88-vdW": [-0.47, 0.26, 11.3, 11.6, 11.8], "RPBE": [-0.35, 0.3, 10.8, 11.2, 11.5], "bonds_at_the_saddle": "C–H 1.38 Å", "log10_prefactor": 13.8}, {"step": "cyclo[CH2CHCHCHCHCH]* → C6H6* + H*", "times": "42/5", "rev-vdW-DF2": [-0.71, 0.34, 10.5, 11.0, 11.3], "r²SCAN+rVV10": [-0.61, 0.44, 9.4, 10.1, 10.5], "optB88-vdW": [-0.66, 0.44, 9.5, 10.1, 10.6], "RPBE": [-0.56, 0.48, 9.0, 9.7, 10.3], "bonds_at_the_saddle": "C–H 1.47 Å", "log10_prefactor": 14.0}, {"step": "C6H6* → C6H6(g)", "times": "42/5", "rev-vdW-DF2": [1.79, 1.79, -2.1, 1.2, 3.5], "r²SCAN+rVV10": [1.88, 1.88, -3.1, 0.4, 2.8], "optB88-vdW": [1.63, 1.63, -0.4, 2.6, 4.7], "RPBE": [0.01, 0.01, 13.0, 13.1, 13.1], "log10_prefactor": 16.9}, {"step": "CHCCHCHC* → CCHCHC* + CH*", "times": "12/5", "rev-vdW-DF2": [0.39, 1.11, 1.4, 3.4, 4.8], "r²SCAN+rVV10": [0.41, 1.06, 1.9, 3.8, 5.2], "optB88-vdW": [0.43, 1.18, 0.7, 2.8, 4.3], "RPBE": [0.55, 1.32, -0.8, 1.6, 3.3], "bonds_at_the_saddle": "C–C 1.93 Å", "log10_prefactor": 13.2}, {"step": "CCHCHC* → 2 CHC*", "times": "12/5", "rev-vdW-DF2": [0.29, 1.38, -0.5, 2.0, 3.8], "r²SCAN+rVV10": [0.21, 1.32, 0.2, 2.5, 4.2], "optB88-vdW": [0.34, 1.45, -1.2, 1.4, 3.3], "RPBE": [0.37, 1.49, -1.6, 1.1, 3.0], "bonds_at_the_saddle": "C–C 1.98 Å", "log10_prefactor": 14.2}, {"step": "CHC* + H* → C2H2*", "times": "24/5", "rev-vdW-DF2": [-0.31, 0.82, 5.1, 6.6, 7.7], "r²SCAN+rVV10": [-0.29, 0.84, 4.9, 6.5, 7.6], "optB88-vdW": [-0.34, 0.83, 4.9, 6.5, 7.6], "RPBE": [-0.39, 0.85, 4.8, 6.3, 7.5], "bonds_at_the_saddle": "C–H 1.77 Å", "log10_prefactor": 13.8}, {"step": "2 CH* → C2H2*", "times": "6/5", "values": "as above"}, {"step": "C2H2* + H* → CH2CH*", "times": "6", "rev-vdW-DF2": [0.68, 0.93, 3.0, 4.7, 6.0], "r²SCAN+rVV10": [0.66, 0.91, 3.1, 4.8, 6.0], "optB88-vdW": [0.59, 0.93, 3.0, 4.7, 6.0], "RPBE": [0.53, 0.88, 3.4, 5.1, 6.3], "bonds_at_the_saddle": "C–H 1.27 Å", "log10_prefactor": 12.9}, {"step": "CH2CH* + H* → C2H4*", "times": "6", "rev-vdW-DF2": [-0.02, 0.58, 7.2, 8.3, 9.1], "r²SCAN+rVV10": [-0.04, 0.58, 7.2, 8.4, 9.1], "optB88-vdW": [-0.08, 0.58, 7.1, 8.3, 9.1], "RPBE": [-0.13, 0.57, 7.3, 8.4, 9.2], "bonds_at_the_saddle": "C–H 1.75 Å", "log10_prefactor": 13.4}, {"step": "C2H4* → C2H4(g)", "times": "6", "rev-vdW-DF2": [1.1, 1.1, 5.0, 7.0, 8.3], "r²SCAN+rVV10": [1.29, 1.29, 3.0, 5.3, 6.9], "optB88-vdW": [1.01, 1.01, 5.9, 7.8, 9.0], "RPBE": [0.24, 0.24, 13.0, 13.1, 13.1], "log10_prefactor": 16.7}]}]}, "competing_reactions": {"fastest_steps_of_each_reactant_and_ligand": {"Ni(iPr-dad)2*": [{"step": "Ni(iPr-dad)2* → Ni(CH3CH(CH3)NCHCHNC(CH3)CH3)(iPr-dad)* + H*", "values": "as above"}, {"step": "Ni(iPr-dad)2* → Ni(iPr-dad)* + iPr-dad*", "note": "Its top is the highest of several saddles.", "rev-vdW-DF2": [-0.73, 1.77, -3.8, -0.5, 1.8], "r²SCAN+rVV10": [-0.8, 1.74, -3.4, -0.2, 2.0], "optB88-vdW": [-0.66, 1.66, -2.6, 0.4, 2.6], "RPBE": [-1.09, 1.22, 2.1, 4.3, 5.9], "bonds_at_the_saddle": "Ni–N 2.81 Å", "log10_prefactor": 15.1}, {"step": "Ni(iPr-dad)2* → Ni(iPr-dad)2(g)", "rev-vdW-DF2": [2.99, 2.99, -9.9, -4.3, -0.5], "r²SCAN+rVV10": [3.67, 3.67, -17.2, -10.4, -5.6], "optB88-vdW": [3.04, 3.04, -10.5, -4.8, -0.8], "RPBE": [-1.14, 0.0, 13.0, 13.1, 13.1], "log10_prefactor": 21.9}], "chd*": [{"step": "chd* → cyclo[CH2CHCHCHCHCH]* + H*", "values": "as above"}, {"step": "chd* → chd(g)", "rev-vdW-DF2": [1.8, 1.8, -1.3, 2.0, 4.3], "r²SCAN+rVV10": [1.96, 1.96, -3.0, 0.6, 3.1], "optB88-vdW": [1.71, 1.71, -0.4, 2.7, 4.9], "RPBE": [0.13, 0.13, 13.0, 13.1, 13.1], "log10_prefactor": 17.8}], "iPr-dad*": [{"step": "iPr-dad* → 2 CH3CH(CH3)NCH*", "rev-vdW-DF2": [-0.11, 0.45, 8.7, 9.5, 10.1], "r²SCAN+rVV10": [0.08, 0.59, 7.3, 8.3, 9.1], "optB88-vdW": [-0.09, 0.51, 8.2, 9.1, 9.7], "RPBE": [-0.33, 0.44, 8.9, 9.6, 10.2], "bonds_at_the_saddle": "C–C 1.88 Å", "log10_prefactor": 13.5}, {"step": "iPr-dad* → CH3CH(CH3)NCHCHNC(CH3)CH3* + H*", "rev-vdW-DF2": [-0.17, 0.73, 6.7, 7.8, 8.5], "r²SCAN+rVV10": [-0.09, 0.8, 5.9, 7.2, 8.0], "optB88-vdW": [-0.14, 0.82, 5.7, 7.0, 7.8], "RPBE": [-0.19, 0.98, 4.0, 5.6, 6.7], "bonds_at_the_saddle": "C–H 1.54 Å", "log10_prefactor": 14.2}, {"step": "iPr-dad* → iPr-dad(g)", "rev-vdW-DF2": [2.66, 2.66, -8.1, -3.2, 0.2], "r²SCAN+rVV10": [3.2, 3.2, -13.8, -8.0, -3.9], "optB88-vdW": [2.65, 2.65, -7.9, -3.1, 0.3], "RPBE": [0.09, 0.09, 13.0, 13.1, 13.1], "log10_prefactor": 20.2}]}, "the_precursor_alone": {"about": "One dose and purge of the precursor on the clean face at 400 °C, in rev-vdW-DF2's simulation.", "gases_given_off_less_taken_up_per_nm2": {"H2(g)": 15, "HCN(g)": 1.8, "Ni(iPr-dad)2(g)": -1.1}, "left_on_each_nm2": {"CCHNCC*": 2.8, "CHCC*": 1.6, "C2*": 0.31}, "one_of_its_routes": "Ni(iPr-dad)2(g) → Ni(s) + 2 CCHNCC* + 2 HCN(g) + 2 CHCC* + 13 H2(g)", "steps": [{"step": "Ni(iPr-dad)2(g) → Ni(iPr-dad)2*", "values": "as above"}, {"step": "Ni(iPr-dad)2* → Ni(CH3CH(CH3)NCHCHNC(CH3)CH3)(iPr-dad)* + H*", "values": "as above"}, {"step": "Ni(CH3CH(CH3)NCHCHNC(CH3)CH3)(iPr-dad)* → Ni(iPr-dad)* + CH3CH(CH3)NCHCHNC(CH3)CH3*", "values": "as above"}, {"step": "Ni(iPr-dad)* → Ni(CH3CH(CH3)NCHCHNC(CH3)CH3)* + H*", "values": "as above"}, {"step": "Ni(CH3CH(CH3)NCHCHNC(CH3)CH3)* → Ni* + CH3CH(CH3)NCHCHNC(CH3)CH3*", "values": "as above"}, {"step": "CH3CH(CH3)NCHCHNC(CH3)CH3* → CH3CH(CH3)NCHCNC(CH3)CH3* + H*", "times": "2", "values": "as above"}, {"step": "CH3CH(CH3)NCHCNC(CH3)CH3* → CH3CH(CH3)NCHCNC(CH2)CH3* + H*", "times": "2", "values": "as above"}, {"step": "CH3CH(CH3)NCHCNC(CH2)CH3* → CH3CH(CH3)NCHCNC(CH2)CH2* + H*", "times": "2", "values": "as above"}, {"step": "CH3CH(CH3)NCHCNC(CH2)CH2* → CH3CH(CH2)NCHCNC(CH2)CH2* + H*", "times": "2", "values": "as above"}, {"step": "CH3CH(CH2)NCHCNC(CH2)CH2* → CH3CH(CH)NCHCNC(CH2)CH2* + H*", "times": "2", "values": "as above"}, {"step": "CH3CH(CH)NCHCNC(CH2)CH2* → CH3CH(C)NCHCNC(CH2)CH2* + H*", "times": "2", "values": "as above"}, {"step": "CH3CH(C)NCHCNC(CH2)CH2* → CH3CH(C)NCHCNC(CH)CH2* + H*", "times": "2", "values": "as above"}, {"step": "CH3CH(C)NCHCNC(CH)CH2* → CH3CH(C)NCHCNCCH2* + CH*", "times": "2", "values": "as above"}, {"step": "CH3CH(C)NCHCNCCH2* → CH3CH(C)NCHCNCCH* + H*", "times": "2", "values": "as above"}, {"step": "CH3CH(C)NCHCNCCH* → CH3CH(C)NCHCNC* + CH*", "times": "2", "values": "as above"}, {"step": "CH3CH(C)NCHCNC* → CH3CH(C)NCHC* + CN*", "times": "2", "values": "as above"}, {"step": "CH3CH(C)NCHC* → CH3C(C)NCHC* + H*", "times": "2", "values": "as above"}, {"step": "CH3C(C)NCHC* → CH2C(C)NCHC* + H*", "times": "2", "values": "as above"}, {"step": "CH2C(C)NCHC* → CHC(C)NCHC* + H*", "times": "2", "values": "as above"}, {"step": "CHC(C)NCHC* → CCHNCC* + CH*", "times": "2", "values": "as above"}, {"step": "2 CH* → C2H2*", "times": "2", "values": "as above"}, {"step": "C2H2* → CHC* + H*", "times": "2", "values": "as above"}, {"step": "CHC* → C2* + H*", "times": "2", "rev-vdW-DF2": [0.51, 1.3, 1.0, 3.1, 4.7], "r²SCAN+rVV10": [0.42, 1.28, 1.2, 3.3, 4.8], "optB88-vdW": [0.53, 1.35, 0.4, 2.6, 4.2], "RPBE": [0.57, 1.35, 0.4, 2.7, 4.3], "bonds_at_the_saddle": "C–H 1.46 Å", "log10_prefactor": 14.5}, {"step": "CN* + H* → HCN*", "times": "2", "values": "as above"}, {"step": "HCN* → HCN(g)", "times": "2", "values": "as above"}, {"step": "C2* + CH* → CHCC*", "times": "2", "rev-vdW-DF2": [-0.22, 0.92, 3.3, 5.0, 6.2], "r²SCAN+rVV10": [-0.19, 1.01, 2.4, 4.3, 5.6], "optB88-vdW": [-0.23, 0.95, 3.0, 4.8, 6.0], "RPBE": [-0.25, 0.96, 2.9, 4.7, 5.9], "bonds_at_the_saddle": "C–C 1.94 Å", "log10_prefactor": 13.1}, {"step": "2 H* → H2*, with no saddle by assumption", "times": "13", "values": "as above"}, {"step": "H2* → H2(g)", "times": "13", "values": "as above"}, {"step": "Ni* → Ni(s)", "values": "as above"}]}, "by_thermodynamics": {"about": "Each reactant's most favourable overall reaction by itself or with the film, whatever its rate, among the calculated solids and this network's gases, by rev-vdW-DF2's free energy at 300 °C.", "Ni(iPr-dad)2": {"reaction": "Ni(iPr-dad)2(g) → Ni(s) + 8 C(s) + 2 N2(g) + 8 CH4(g)", "electronic energy, and free energy at 200, 300 and 400 °C with each gas at 1 bar, in eV": {"rev-vdW-DF2": [-4.5, -11.27, -12.51, -13.73], "r²SCAN+rVV10": [-4.63, -11.39, -12.64, -13.86], "optB88-vdW": [-4.61, -11.37, -12.62, -13.84], "RPBE": [-6.03, -12.8, -14.04, -15.27]}, "agreement": "The functionals agree on the sign at 300 °C, where they differ by up to 1.53 eV, or 12% of its mean size."}, "chd": {"reaction": "chd(g) → 4 C(s) + 2 CH4(g)", "electronic energy, and free energy at 200, 300 and 400 °C with each gas at 1 bar, in eV": {"rev-vdW-DF2": [-2.61, -3.19, -3.29, -3.38], "r²SCAN+rVV10": [-2.76, -3.33, -3.44, -3.53], "optB88-vdW": [-2.65, -3.22, -3.32, -3.42], "RPBE": [-2.14, -2.71, -2.81, -2.91]}, "agreement": "The functionals agree on the sign at 300 °C, where they differ by up to 0.63 eV, or 20% of its mean size."}}, "decomposition_in_the_gas": {"method": "Single points in Gaussian bases in our DFT code, on PBE0-D3(BJ) structures, for the single steps that a search with the learned potential OrbMol-v2 found likeliest. Saddles have transition-state theory's rates, and bonds that break without one a ceiling, from rejoining at every collision. The rates are for 10 Pa of the vapour in 100 Pa of N2, and are forward ones alone, so less is lost where the products rejoin. Surfaces, chains and routes of several steps aren't counted, and can be far faster. Against 5 measured rates of silanes' and aluminium alkyls' eliminations at high pressure, the rates were off by a mean factor of 18.1 in ωB97M-V, 19.8 in PBE0-D3(BJ) and 86.0 in r²SCAN-D4. As free-energy barriers, in ωB97M-V, 8 differences between them of over 0.2 eV (0.68 on average) were 29% off, and 100% had the right sign. So ωB97M-V missed our pass mark (tenfold, with differences under 50% off and 85% right in sign). No transition metal's rate was checked, nor the slowing at low pressure. These rates aren't in the simulation.", "Ni(iPr-dad)2": {"fastest_at_400_°C": "Ni(iPr-dad)2 → Ni(iPr-dad) + iPr-dad", "doubts": ["Some of these results are doubtful; see the notes after them."], "log10 of a ceiling on the calculated channels' forward rate per second at 200, 300 and 400 °C": {"ωB97M-V": [-4.8, -0.2, 3.0], "PBE0-D3(BJ)": [-4.6, -0.4, 2.6], "r²SCAN-D4": [-3.1, 0.8, 3.5], "ωB97M(2)": [-3.0, 1.3, 4.3]}, "notes_on_the_results": {"doubts": ["The fastest channel, Ni(iPr-dad)2 → Ni(iPr-dad) + iPr-dad, needs a change of spin, so its real rate may be lower by many powers of ten."]}}, "chd": {"fastest_at_400_°C": "chd → cyclo[CH2CHCHCHCHCH] + H", "doubts": ["A molecule with a ring or a multiple bond often falls apart fastest by a shift of hydrogen, a retro-ene step or its ring's opening, which the total lacks."], "log10 of a ceiling on the calculated channels' forward rate per second at 200, 300 and 400 °C": {"ωB97M-V": [-17.9, -11.9, -7.6], "PBE0-D3(BJ)": [-15.8, -10.2, -6.2], "r²SCAN-D4": [-14.8, -9.3, -5.4], "ωB97M(2)": [-18.4, -12.3, -7.9], "CCSD(T)": [-18.5, -12.3, -8.0]}}}}, "simulated_growth": {"about": "Simulated every 25 °C. Growth is the metal's atoms a nm² in the last cycle, and counts from 0.15. It's unlimited, as in chemical vapour deposition, if it's over 30 or if a dose of the precursor by itself still deposits over a quarter as much after 200 to 1,900 s of it, on the shared steps, which lack any traps or routes that this cycle's add. That deposit may then still be changing, by tenfold or more. What one reactant deposits otherwise is named at about that share, and etching is a net loss of the metal. Such rates assume an endless supply of gas. Self-limited growth needn't be saturated, since the cycle may clear the residues that stop a reactant by itself. A window is where growth is self-limited, the metal's share of the deposit is within 9 at.% of the film's, the precursor doesn't go on depositing with its residues, and no foreign solid is named. One is named only if it's favoured at the end of every dose (in unlimited growth, of the precursor's), among the elements and the incomplete set of compounds, nearly all binary, that were calculated. The face also has to hold over one atom a nm² of each of its foreign elements, even if only in whole ligands, so a solid may be favoured within a window too. Of several, the one that gains most for each of its atoms is named, though another may be more stable. All four functionals put every checked deposition from a halide, a carbonyl or RuO4 too far uphill, by about half of its enthalpy's mean size, so a lack of growth, or etching, may be false even where they agree.", "doubt": "The precursor's carbon has no sink in the model's main runs, so any that stays shuts the face, and limits the growth by assumption. A lack of deposition by the precursor alone, or a window's upper end, is therefore no sign that it's stable. In the other limit, if its carbon can also become graphite with no barrier, which may be too easy, the precursor alone first goes on depositing at 200 °C in rev-vdW-DF2. Only bare C atoms and chains become graphite, so any other fragments can jam the face, and delay that by over 100 K. At 275 °C in optB88-vdW, where no growth is given, Ni starts to deposit within 200 more cycles, though perhaps not as the pure film. A functional was run so long at one temperature at most, so growth may start late at others too.", "rev-vdW-DF2": {"outcomes": {"50 to 250 °C": "no growth of Ni, with solid C favoured", "275 to 300 °C": "self-limited growth, with solid C favoured", "325 to 650 °C": "no growth of Ni, with solid C favoured"}, "°C": [100, 150, 200, 250, 300, 350, 400], "Ni in a cycle": [0, 0.0051, 0, 0, 0.18, 0.089, 0], "Ni from the precursor alone, with no sink for its carbon": [0.0089, 0, 0, 0, 0, 0, 0], "Ni from the precursor alone, if its residues can form solids, and its carbon graphite, with no barrier": [0.0089, 0, 0.21, 1.9, 13, 130, 950], "C left in broken ligands by its first dose": [8.4, 13, 18, 17, 17, 17, 16], "at_250_°C_where_the_cycles_give_no_growth": {"left_on_each_nm2": {"CCHNCC*": 2.9, "CCHNC*": 0.77, "CCHCHCCHC*": 0.55, "CHCCHCHC*": 0.16}}}, "r²SCAN+rVV10": {"outcomes": {"50 to 75 °C": "no growth of Ni", "100 to 275 °C": "no growth of Ni, with solid C favoured", "300 to 425 °C": "self-limited growth, with solid C favoured", "450 to 650 °C": "no growth of Ni, with solid C favoured"}, "°C": [100, 150, 200, 250, 300, 350, 400], "Ni in a cycle": [0, 0, 0.032, 0, 0.43, 0.52, 0.34], "Ni from the precursor alone, with no sink for its carbon": [0, 0.013, 0, 0, 0, 0, 0], "Ni from the precursor alone, if its residues can form solids, and its carbon graphite, with no barrier": [0, 0.02, 0.08, 1.8, 4.5, 33, 230], "C left in broken ligands by its first dose": [8.3, 8.6, 14, 18, 18, 17, 16], "at_275_°C_where_the_cycles_give_no_growth": {"left_on_each_nm2": {"CCHNCC*": 2.1, "CCHCHCCHC*": 1.0, "CH3C(C)NCHC*": 0.63, "CHCCHCHC*": 0.34}}}, "optB88-vdW": {"outcomes": {"50 to 275 °C": "no growth of Ni, with solid C favoured", "300 to 375 °C": "self-limited growth, with solid C favoured", "400 to 650 °C": "no growth of Ni, with solid C favoured"}, "°C": [100, 150, 200, 250, 300, 350, 400], "Ni in a cycle": [0, 0, 0, 0, 0.73, 0.41, 0.15], "Ni from the precursor alone, with no sink for its carbon": [0, 0, 0, 0, 0, 0, 0], "Ni from the precursor alone, if its residues can form solids, and its carbon graphite, with no barrier": [0, 0, 0.044, 1.1, 4.4, 41, 320], "C left in broken ligands by its first dose": [9.2, 18, 18, 18, 18, 17, 17], "at_275_°C_where_the_cycles_give_no_growth": {"left_on_each_nm2": {"CCHNCC*": 3.1, "CCHNC*": 0.92, "CCHCHCCHC*": 0.36, "CHCC*": 0.1}, "Ni in a cycle, as the mean of the last 20 of 200 more": 0.8}}, "RPBE": {"outcomes": {"50 to 650 °C": "no growth of Ni"}, "°C": [100, 150, 200, 250, 300, 350, 400], "Ni in a cycle": [0, 0, 0, 0, 0, 0, 0], "Ni from the precursor alone, with no sink for its carbon": [0, 0, 0, 0, 0, 0, 0], "Ni from the precursor alone, if its residues can form solids, and its carbon graphite, with no barrier": [0, 0, 0, 0, 0, 0, 0], "C left in broken ligands by its first dose": [0, 0, 0, 0, 0, 0, 0], "at_400_°C_where_the_cycles_give_no_growth": {"left_on_each_nm2": {}}}, "rev-vdW-DF2, if every adsorbate crowds every other": {"50 to 75 °C": "no growth of Ni", "100 to 300 °C": "no growth of Ni, with solid C favoured", "325 to 350 °C": "self-limited growth, with solid C favoured", "375 to 650 °C": "no growth of Ni, with solid C favoured"}}, "one_simulated_cycle": {"about": "Cycle 14 of rev-vdW-DF2's simulation at 300 °C, on each nm². Only the largest amounts are given.", "doses": [{"dose": "Ni(iPr-dad)2", "gases_given_off_less_taken_up": {"H2(g)": 2.0, "HCN(g)": 0.57, "Ni(iPr-dad)2(g)": -0.18, "C6H6(g)": 0.0084}, "left_after_its_purge": {"CHCCHCHC*": 1.7, "CCHCHCCHC*": 1.5, "CCHCHC*": 0.41, "CCHNCC*": 0.14, "CHCC*": 0.066, "C2*": 0.061}}, {"dose": "chd", "gases_given_off_less_taken_up": {"chd(g)": -12000000, "C6H6(g)": 12000000, "H2(g)": 12000000, "C2H4(g)": 1.4, "CH4(g)": 0.46, "cyclo[CH2CH2CH2CH2CHCH](g)": 0.32, "HCN(g)": 0.16}, "left_after_its_purge": {"CHCCHCHC*": 1.9, "CCHCHCCHC*": 0.78, "CCHCHC*": 0.64, "C2*": 0.43, "CHC*": 0.1, "CHCC*": 0.091}}]}, "simulated_window_up_to_400_°C": {"rev-vdW-DF2": "none", "r²SCAN+rVV10": "none", "optB88-vdW": "none", "RPBE": "none", "agreement": "No functional has one.", "rev-vdW-DF2, if every adsorbate crowds every other": "none", "self-limited growth, without the window's other conditions": {"rev-vdW-DF2": "275 to 300 °C", "r²SCAN+rVV10": "300 to 400 °C", "optB88-vdW": "300 to 375 °C", "RPBE": "none"}}}